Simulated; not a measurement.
{"formula": "MnTi4(PO4)6", "space_group": "R-3", "property": "Bader charges", "method": {"name": "r²SCAN+U (U = 1.7 eV on Mn and 1.4 eV on Ti), with Bader's analysis of the density", "program": "our DFT code", "known_error": "In our tests on over 100 crystals, our DFT code's and VASP's mean charges of an element differed by 0.01 e in the median, and by about 0.3 e at most, in perchlorates, where our DFT code's match a calculation with all the electrons."}, "notes": ["Sites are numbered by element in the order of the structure's list, and are given only where an element's atoms differ by 0.05 e or more.", "A Bader charge is not an oxidation state: in a salt it's usually smaller, and in an alloy it also counts how the atoms share the space.", "Our own script averages the atoms' charges, and gives any maximum of the density on a bond between two like atoms of a non-metal or metalloid to those atoms.", "The remaining notes are on the crystal's structure and ground state.", "In our tests on oxides of divalent Mn or Ni, the gap in r²SCAN with a U was mostly too narrow, by up to 1.8 eV.", "r²SCAN+U can choose the wrong magnetic order, or give one to a crystal that really has none."], "caution": "The crystal's structure or ground state is in some doubt; see the notes after the results.", "values": {"mean_charges_e": {"Mn": 1.63, "Ti": 2.51, "P": 3.91, "O": -1.47}, "charges_of_unlike_sites_e": {"O1": -1.42, "O2": -1.49, "O3": -1.51, "O4": -1.44}, "mean_basin_volumes_Å3": {"Mn": 11.8, "Ti": 6.7, "P": 2.8, "O": 15.8}}, "structure": {"cell": {"a": 8.574, "c": 21.021}, "sites": [["Mn", "3a", 0, 0, 0], ["Ti", "6c", 0, 0, 0.1468], ["Ti", "6c", 0, 0, 0.3658], ["P", "18f", 0.0063, 0.2906, 0.7469], ["O", "18f", 0.0078, 0.1905, 0.8077], ["O", "18f", 0.0217, 0.1963, 0.6884], ["O", "18f", 0.0202, 0.8373, 0.9202], ["O", "18f", 0.0322, 0.2, 0.4158]], "relaxed_in": "r²SCAN+U (U = 1.7 eV on Mn and 1.4 eV on Ti)", "starting_structure": "a calculated one from the Materials Project"}, "ground_state": {"method": "r²SCAN+U", "program": "our DFT code", "energy_above_hull_meV_per_atom": 0, "magnetic_order": "ferromagnetic", "kind_of_order_is_decided_in_this_method": false}, "notes_on_the_results": {"notes": ["The basins leave out 2% of the cell, where the density is under 0.001 electrons per bohr³.", "The remaining notes are on the crystal's structure and ground state.", "The magnetic order is undecided, since the lowest states are too close to rank with confidence. The spins lie 8.6 Å or more apart and hardly couple, so they would be paramagnetic at all but the lowest temperatures.", "The gap depends on the order: in r²SCAN+U and on the same k-points, another state, with opposed spins and no net moment, has a gap that is 0.08 eV wider."]}, "run_times": {"this_property": ["Our DFT code, r²SCAN+U single point with Bader charges (35 atoms, 98 k-points, spin-polarised): 40 s on 16 vCPUs (AMD EPYC)."]}}